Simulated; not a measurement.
{"formula": "Nb2Ir2GaSb", "space_group": "I-42d", "property": "large polarons", "method": {"name": "r²SCAN, by Fröhlich's model and Feynman's solution of it, from the band masses, the Born charges and the vibrations at Γ", "program": "dft", "known_error": "In our tests on six simple semiconductors and halides, the electrons' coupling lay within 20% of the value that follows from measurements in five (listed by Devreese, arXiv:cond-mat/0004497) and was half of it in CuCl (whose measured phonon we took from memory), and holes, edges of d or f bands and compounds of Pb, Bi or Po weren't tested."}, "notes": ["Spin–orbit coupling is left out. Where an edge is made of the levels of Ir or Sb, other than s levels, it can change that carrier's mass severalfold, and the other values change with the mass.", "Masses are in electron masses, at the polar phonons' energy from each band edge, and α is the Fröhlich coupling. The model leaves out short-range forces, which can trap a carrier whatever its α.", "Here k is in the reciprocal vectors of the cell that is given.", "The remaining notes are on the crystal's structure and ground state.", "In an intermetallic compound, boride, carbide or silicide of a transition metal, the gap in r²SCAN can be too wide as well as too narrow."], "caution": "Some of these results are doubtful; see the notes after them.", "values": {"electron_frohlich_coupling": null, "electron_polaron_binding_meV": null, "electron_polaron_mass_m_e": null, "hole_frohlich_coupling": 0.237, "hole_polaron_binding_meV": 7.3, "hole_polaron_mass_m_e": 0.46, "mean_longitudinal_polar_phonon_meV": 31}, "structure": {"cell": {"a": 6.107, "c": 12.198}, "sites": [["Nb", "8c", 0, 0, 0.2445], ["Ir", "8d", 0.2458, 0.25, 0.125], ["Ga", "4a", 0, 0, 0], ["Sb", "4b", 0, 0, 0.5]], "relaxed_in": "r²SCAN", "starting_structure": "a calculated one from the Open Quantum Materials Database"}, "ground_state": {"method": "r²SCAN", "program": "dft", "energy_above_hull_meV_per_atom": 0, "magnetic_order": "none"}, "notes_on_the_results": {"notes": ["ε∞ is 19.80 and ε₀ is 29.4, and 1/ε∞ − 1/ε₀, as a mean over directions, is 0.0165. The longitudinal polar modes that screen most lie at about 31 meV.", "Electrons, at Γ: the conductivity mass is 0.28, and α uses ⟨√m⟩² = 0.30. Summed over the polar modes, α is 0.19, and with a mean phonon of 30 meV the length √(ħ/2mω) is 20.3 Å. The polaron is bound by 5.9 meV, and its mass is 0.29. By direction and band, the masses run from about 0.21 to 0.71 or more, so one mass stands for them only roughly. None of these numbers for the electrons counts as a value, since in r²SCAN another valley at a point near k = (0, 0, 0.96), or a flat stretch of the band, lies within 0.05 eV of their edge, and the model leaves that out.", "Holes, at Γ: the conductivity mass is 0.44, and α uses ⟨√m⟩² = 0.46, over 2 bands. Summed over the polar modes, α is 0.24, and with a mean phonon of 30 meV the length √(ħ/2mω) is 16.4 Å. The polaron is bound by 7.3 meV, and its mass is 0.46. By direction and band, the masses run from about 0.29 to 1.0 or more, so one mass stands for them only roughly.", "With so narrow a calculated gap, ε∞ and a light band's mass can be far off, and the polarons' values with them."]}, "run_times": {"this_property": ["r²SCAN DFPT Γ-point phonons, permittivity and Born charges with their ground state (12 atoms, 200 k-points, further k-points of its own for the field's response): 4.8 min on 16 vCPUs (Intel Xeon).", "r²SCAN single point with band energies, 5 runs (12 atoms, 5×5×5 k-mesh): from 7 s to 20 s (both of those: bands at 3 k-points) on 4 vCPUs, summing to 61 s.", "Together these used 81 vCPU-minutes."]}}